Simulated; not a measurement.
{"material": "I4/mmm Gd₂BiO₂(001) on C2/m CuAl(001)", "family": "joints between two conductors", "design": {"substrate": "CuAl", "film": "Gd2BiO2", "fit": 1}, "method": "One abrupt interface between two stoichiometric slabs in vacuum, at 0 K, with the film strained to the substrate. Indices are on the axes of each space group's standard setting. Each crystal was relaxed beforehand in r²SCAN+rVV10 in VASP. The learned potential PET-MAD ranked its faces and endings, and with D3 chose the arrangement, and but for magnetic metals and some other magnets set the film's thinning and inner displacements and each slab's far face, which DFT holds as they are. r²SCAN+rVV10 in our DFT code (PAW, 480 eV, dipole correction) relaxed up to 6 Å on each side of the interface, and the same atoms of each slab alone, for up to three pairs of endings. The values are those of the pair with the highest work of separation less the cost of its two cuts, which is the potential's less what the bare slabs gain in DFT.", "check_against_measurements": {"summary": "The works were compared with published values for 30 pairs. The 6 pairs of solid elements, whose values rest on estimated surface energies, were 0.27 J/m² off (root mean square), but the 24 of a metal on a carbide, nitride or boride, mostly measured as liquid drops and then raised by 28% (the median by which the solid metals' calculated surface energies exceed their liquids' measured surface tensions), were 1.3 J/m² too high on average, and their differences hardly beat predicting none (1.15 against 1.26 J/m²). The work functions of 41 faces, nearly all of elements, were 0.31 eV off, and 0.11 eV too low on average. Works between other compounds, and the distance, are unchecked. About a fifth of the library was added after this comparison: most of its magnets, ordered alloys and semimetals, every crystal of over 24 atoms, and those with Pr, Nd or a noble gas.", "properties": {"work of separation": {"bar": "missed, with an error in a change of 1.18 J/m², against a bar of 0.45 and 1.44 for predicting no change", "least_change_taken_as_resolved": "1.45 J/m²"}, "contact potential": {"bar": "missed, with an error in a change of 0.41 eV, against a bar of 0.30 and 0.82 for predicting no change", "least_change_taken_as_resolved": "0.45 eV"}}}, "known_limit": "Where our DFT code holds a lanthanide's 4f shell in the core, it uses pslibrary's PAW files with an added f projector. That projector was set by agreement with VASP, so a repeat in VASP isn't wholly independent.", "warnings": ["The 4f electrons of Gd are held in the core, as for a trivalent atom, by pslibrary's PAW files with an added f projector that was set by agreement with VASP.", "Nothing tests how far the two crystals would react in time, or whether this interface could be grown. Other faces, endings or oxygen contents can give very different values."], "substrate": {"formula": "CuAl", "space_group": "C2/m", "lattice_lengths_A": [11.932, 4.062, 6.834], "face": "(001)", "cells_in_the_ending": 1, "outer_planes_before_relaxing": "Cu₂, CuAl₂ at 1.3 Å, Cu₂ at 2.7 Å", "on_the_relaxed_bare_face": "each element's outermost atom lies at a depth of 0.0 Å for Cu and 1.0 Å for Al", "bare_work_function_eV": 4.81}, "film": {"formula": "Gd2BiO2", "space_group": "I4/mmm", "lattice_lengths_A": [3.882, 3.882, 13.511], "face": "(001)", "cells_in_the_ending": 1, "outer_planes_before_relaxing": "Gd, O₂ at 1.1 Å, Gd at 2.3 Å", "on_the_relaxed_bare_face": "each element's outermost atom lies at a depth of 0.0 Å for Gd, 1.0 Å for O and 4.4 Å for Bi", "note": "The lattice lengths are the unstrained crystal's, and the bare levels the strained film's.", "bare_work_function_eV": 4.09}, "fit": "5 cells of Gd₂BiO₂(001) on 3 of CuAl(001), with [120] along [1-30], in 72.7 Å² and 140 atoms; the film is strained by −0.7% and −2.8% in the plane and +1.1% along its normal", "values": {"work_of_separation_J_per_m2": 2.71, "shortest_distance_across_A": 2.77, "contact_potential_eV": -0.72}, "standard_errors": {"work_of_separation_J_per_m2": 0.08, "contact_potential_eV": 0.17}, "definitions": {"work_of_separation_J_per_m2": "The energy to part the interface into two relaxed slabs, with the film still strained.", "shortest_distance_across_A": "The shortest distance between an atom of the substrate and one of the film.", "contact_potential_eV": "The film's work function less the substrate's, on the bare faces that join.", "standard_errors": "Rough allowances for tied endings, a field in a slab, charge in r²SCAN's bands or a semimetal's gap on the k-mesh. They aren't statistical, and leave out the method's own error."}, "search": ["the learned potential PET-MAD, with D3's dispersion, relaxed 48 placings of 6 pairs of endings, and has a work of separation of 2.76 J/m² for this one", "CuAl ends, before relaxing and in one cell of its face, in Cu₂, CuAl₂ at 1.3 Å, Cu₂ at 2.7 Å", "Gd₂BiO₂ ends, before relaxing and in one cell of its face, in Gd, O₂ at 1.1 Å, Gd at 2.3 Å", "the potential has no spin, and was given Y in place of Gd"], "other_endings": ["in the same DFT with CuAl ending in Cu₂, Al₂ at 1.4 Å, Al at 1.7 Å, Cu₂ at 3.0 Å, which ranks 0.03 J/m² behind: contact potential −0.38 eV and work of separation 2.56 J/m², with a bare work function of 4.47 eV for CuAl and Gd–Cu nearest across (its joined cell's furthest atom, of Cu, moved 0.30 Å)", "in the same DFT with CuAl ending in CuAl₂, Cu₂ at 1.3 Å, Al₂ at 2.7 Å, which ranks 0.44 J/m² behind: contact potential +0.08 eV and work of separation 2.16 J/m², with a bare work function of 4.01 eV for CuAl and Gd–Cu nearest across (its joined cell's furthest atom, of Al, moved 0.25 Å)", "another pair of endings ties with the first, in this ranking or in the potential's alone, so its values could have come first"], "bonding": "shortest distance across 2.77 Å (Gd–Cu, the film's atom first); contacts within 1.17 times their covalent radii and 0.7 Å of both atoms' shortest: Gd–Cu 16.5 per nm² at 2.77–3.74 Å, Gd–Al 5.5 per nm² at 3.36–3.49 Å", "structure": {"cell_A": [[6.093, 5.966, 0.0], [-6.093, 5.966, 0.0], [0.0, 0.0, 43.2]], "symbols": "Al Al Al Cu Cu Al Cu Al Cu Cu Al Al Al Cu Cu Al Cu Al Cu Cu Al Al Al Cu Cu Al Cu Al Cu Cu Al Al Al Cu Cu Al Cu Al Cu Cu Al Al Al Cu Cu Al Cu Al Cu Cu Al Al Al Cu Cu Al Cu Al Cu Cu Al Al Al Cu Cu Al Cu Al Cu Cu Al Al Al Cu Cu Al Cu Al Cu Cu Al Al Al Cu Cu Al Cu Al Cu Cu Bi Gd O O Gd Bi Gd O O Gd Bi Gd O O Gd Bi Gd O O Gd Bi Gd O O Gd Bi Gd O O Gd Bi Gd O O Gd Bi Gd O O Gd Bi Gd O O Gd Bi Gd O O Gd", "substrate_atoms": 90, "positions_from_the_learned_potential_A": [[2.03, 6.01, 7.2], [-0.01, 8.26, 7.21], [-4.07, 4.14, 7.57], [-0.0, 6.32, 8.77], [2.03, 7.93, 8.8], [-0.0, 11.55, 10.08], [-4.07, 4.15, 10.14], [-0.0, 8.67, 10.11], [-0.0, 6.33, 11.4], [2.03, 7.94, 11.43], [-4.06, 4.07, 12.67], [2.03, 6.08, 12.89], [-0.0, 8.09, 13.1], [-0.0, 10.17, 14.35], [-4.06, 5.84, 14.42], [2.03, 9.47, 15.67], [-0.0, 8.03, 15.69], [2.03, 6.59, 15.72], [0.0, 10.22, 16.97], [-4.06, 5.89, 17.04], [0.01, 7.95, 18.25], [-4.06, 4.0, 18.46], [2.04, 6.02, 18.73], [2.05, 8.1, 19.91], [-0.01, 9.73, 19.91], [0.02, 7.34, 21.23], [-2.03, 5.93, 21.38], [-4.08, 4.53, 21.27], [2.05, 8.24, 22.43], [-0.01, 9.58, 22.43], [-2.03, 6.01, 7.2], [2.03, 2.29, 7.21], [4.06, 4.14, 7.57], [-4.06, 6.32, 8.77], [-2.03, 7.93, 8.8], [2.03, 5.58, 10.08], [4.06, 4.15, 10.14], [2.03, 2.71, 10.11], [-4.06, 6.33, 11.4], [-2.03, 7.94, 11.43], [4.06, 4.07, 12.67], [-2.03, 6.08, 12.89], [2.03, 2.12, 13.1], [2.03, 4.2, 14.35], [4.06, 5.84, 14.42], [-2.03, 9.47, 15.67], [2.03, 2.06, 15.69], [-2.03, 6.59, 15.72], [2.03, 4.25, 16.97], [4.06, 5.89, 17.04], [-4.06, 7.95, 18.26], [4.06, 4.01, 18.47], [-2.03, 6.02, 18.72], [-2.03, 8.09, 19.89], [2.02, 3.77, 19.93], [-4.05, 7.36, 21.35], [0.0, 11.88, 21.37], [4.06, 4.54, 21.3], [-1.98, 8.26, 22.34], [2.02, 3.69, 22.44], [-0.0, 0.05, 7.2], [-2.04, 2.29, 7.21], [-0.01, 4.14, 7.57], [4.06, 6.32, 8.77], [-0.0, 1.96, 8.8], [-2.03, 5.58, 10.08], [-0.0, 4.15, 10.14], [-2.03, 2.71, 10.11], [4.06, 6.33, 11.4], [-0.0, 1.98, 11.43], [-0.0, 4.07, 12.67], [-0.0, 0.11, 12.89], [-2.03, 2.12, 13.1], [-2.03, 4.2, 14.35], [-0.0, 5.84, 14.42], [-0.0, 3.51, 15.67], [-2.03, 2.06, 15.69], [0.0, 0.62, 15.72], [-2.03, 4.25, 16.97], [-0.0, 5.89, 17.04], [-2.02, 1.98, 18.25], [0.01, 4.01, 18.48], [-0.0, 0.04, 18.73], [0.02, 2.13, 19.92], [-2.03, 3.78, 19.89], [4.08, 7.33, 21.27], [2.03, 5.95, 21.36], [-0.01, 4.52, 21.38], [0.03, 2.2, 22.43], [-2.07, 3.6, 22.34], [2.82, 8.27, 36.0], [-4.48, 4.69, 33.54], [-2.65, 4.1, 32.41], [1.0, 8.87, 32.38], [2.83, 8.27, 31.3], [-4.48, 4.69, 29.07], [0.37, 1.04, 26.87], [1.0, 8.87, 25.74], [-2.65, 4.09, 25.76], [-4.43, 4.65, 24.59], [0.38, 1.11, 36.0], [-0.83, 3.5, 33.54], [1.0, 2.9, 32.41], [-1.44, 1.71, 32.38], [0.39, 1.11, 31.3], [-0.82, 3.5, 29.07], [-2.04, 5.9, 26.9], [-1.44, 1.65, 25.73], [1.01, 2.91, 25.88], [-0.79, 3.49, 24.79], [1.6, 4.69, 36.0], [0.39, 7.08, 33.54], [2.22, 6.48, 32.41], [-0.22, 5.29, 32.38], [1.61, 4.69, 31.3], [0.4, 7.08, 29.07], [-0.82, 9.51, 26.84], [-0.21, 5.34, 25.73], [2.22, 6.5, 25.57], [0.35, 7.14, 24.58], [-0.83, 9.47, 36.0], [4.05, 5.89, 33.54], [-0.22, 11.26, 32.41], [3.44, 4.1, 32.38], [-0.83, 9.47, 31.3], [4.05, 5.89, 29.07], [2.82, 8.23, 26.85], [3.45, 4.16, 25.73], [-0.21, 11.25, 25.58], [4.05, 5.89, 24.48], [-2.05, 5.89, 36.0], [-3.27, 8.27, 33.54], [-1.44, 7.68, 32.41], [-3.87, 6.48, 32.38], [-2.05, 5.89, 31.3], [-3.26, 8.27, 29.07], [1.64, 4.78, 26.87], [-3.88, 6.44, 25.74], [-1.43, 7.7, 25.75], [-3.3, 8.29, 24.78]], "relaxed_positions_A": [[2.03, 6.01, 7.2], [-0.01, 8.26, 7.21], [-4.07, 4.14, 7.57], [-0.0, 6.32, 8.77], [2.03, 7.93, 8.8], [-0.0, 11.55, 10.08], [-4.07, 4.15, 10.14], [-0.0, 8.67, 10.11], [-0.0, 6.33, 11.4], [2.03, 7.94, 11.43], [-4.06, 4.07, 12.67], [2.03, 6.08, 12.89], [0.0, 8.09, 13.1], [0.0, 10.17, 14.35], [-4.06, 5.84, 14.42], [2.03, 9.47, 15.67], [0.0, 8.03, 15.69], [2.03, 6.59, 15.72], [0.0, 10.22, 16.97], [-4.06, 5.89, 17.04], [-0.0, 7.96, 18.28], [-4.07, 4.01, 18.49], [2.04, 6.01, 18.76], [2.06, 8.1, 19.95], [-0.02, 9.75, 19.97], [0.02, 7.37, 21.29], [-2.03, 5.95, 21.39], [-4.09, 4.54, 21.32], [2.03, 8.25, 22.46], [-0.02, 9.6, 22.48], [-2.03, 6.01, 7.2], [2.03, 2.29, 7.21], [4.06, 4.14, 7.57], [-4.06, 6.32, 8.77], [-2.03, 7.93, 8.8], [2.03, 5.58, 10.08], [4.06, 4.15, 10.14], [2.03, 2.71, 10.11], [-4.06, 6.33, 11.4], [-2.03, 7.94, 11.43], [4.06, 4.07, 12.67], [-2.03, 6.08, 12.89], [2.03, 2.12, 13.1], [2.03, 4.2, 14.35], [4.06, 5.84, 14.42], [-2.03, 9.47, 15.67], [2.03, 2.06, 15.69], [-2.03, 6.59, 15.72], [2.03, 4.25, 16.97], [4.06, 5.89, 17.04], [-4.07, 7.96, 18.29], [4.05, 4.02, 18.5], [-2.04, 6.01, 18.75], [-2.05, 8.09, 19.93], [2.02, 3.8, 19.98], [-4.05, 7.37, 21.46], [-0.0, 11.9, 21.41], [4.05, 4.54, 21.38], [-1.97, 8.25, 22.38], [2.02, 3.7, 22.47], [-0.0, 0.05, 7.2], [-2.04, 2.29, 7.21], [-0.01, 4.14, 7.57], [4.06, 6.32, 8.77], [-0.0, 1.96, 8.8], [-2.03, 5.58, 10.08], [-0.0, 4.15, 10.14], [-2.03, 2.71, 10.11], [4.06, 6.33, 11.4], [-0.0, 1.98, 11.43], [0.0, 4.07, 12.67], [0.0, 0.11, 12.89], [-2.03, 2.12, 13.1], [-2.03, 4.2, 14.35], [0.0, 5.84, 14.42], [0.0, 3.51, 15.67], [-2.03, 2.06, 15.69], [0.0, 0.62, 15.72], [-2.03, 4.25, 16.97], [0.0, 5.89, 17.04], [-2.02, 1.99, 18.29], [0.0, 4.02, 18.51], [0.0, 0.04, 18.76], [0.01, 2.12, 19.96], [-2.02, 3.8, 19.95], [4.07, 7.37, 21.39], [2.03, 5.96, 21.41], [-0.01, 4.54, 21.47], [0.02, 2.24, 22.44], [-2.1, 3.65, 22.4], [2.82, 8.28, 36.2], [-4.48, 4.7, 33.74], [-2.65, 4.1, 32.61], [1.0, 8.88, 32.58], [2.83, 8.28, 31.5], [-4.48, 4.7, 29.27], [0.38, 1.05, 27.02], [1.01, 8.87, 25.84], [-2.65, 4.09, 25.87], [-4.43, 4.66, 24.65], [0.38, 1.12, 36.2], [-0.83, 3.51, 33.74], [1.0, 2.91, 32.61], [-1.44, 1.72, 32.58], [0.39, 1.12, 31.5], [-0.82, 3.51, 29.27], [-2.04, 5.89, 27.04], [-1.43, 1.65, 25.85], [1.01, 2.91, 25.99], [-0.79, 3.49, 24.84], [1.6, 4.7, 36.2], [0.39, 7.09, 33.74], [2.22, 6.49, 32.61], [-0.22, 5.3, 32.58], [1.61, 4.7, 31.5], [0.4, 7.09, 29.27], [-0.81, 9.51, 26.98], [-0.2, 5.34, 25.86], [2.23, 6.5, 25.69], [0.36, 7.13, 24.64], [-0.83, 9.47, 36.2], [4.05, 5.89, 33.74], [-0.22, 11.26, 32.61], [3.44, 4.1, 32.58], [-0.83, 9.47, 31.5], [4.05, 5.89, 29.27], [2.83, 8.24, 26.98], [3.45, 4.16, 25.84], [-0.21, 11.25, 25.69], [4.06, 5.89, 24.55], [-2.05, 5.89, 36.2], [-3.27, 8.28, 33.74], [-1.44, 7.68, 32.61], [-3.87, 6.49, 32.58], [-2.05, 5.89, 31.5], [-3.26, 8.28, 29.27], [1.64, 4.77, 27.02], [-3.87, 6.45, 25.87], [-1.43, 7.69, 25.86], [-3.29, 8.29, 24.83]], "largest_force_eV_per_A": 0.021}, "run_times": ["structure search with the learned potential PET-MAD and D3 (140 atoms): 312 s on 16 vCPUs (AMD EPYC).", "r²SCAN+rVV10 relaxation of a slab in our DFT code, 4 runs (50 to 140 atoms): 252 to 2,529 s each on 16 vCPUs (AMD EPYC).", "r²SCAN+rVV10 single point of a slab in our DFT code, 4 runs (50 to 140 atoms): 137 to 2,413 s each on 16 vCPUs (AMD EPYC, Intel Xeon).", "r²SCAN+rVV10 relaxation of a slab in our DFT code, 3 runs (90 atoms): 119 to 132 s each on 16 vCPUs (AMD EPYC).", "r²SCAN+rVV10 single point of a slab in our DFT code, 3 runs (90 atoms): 88 to 127 s each on 16 vCPUs (AMD EPYC)."]}